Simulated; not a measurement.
{"formula": "TiSeS", "space_group": "P3m1", "property": "one free layer's structure and bands, and the energy to peel it off the crystal", "method": {"name": "r²SCAN+rVV10", "program": "dft", "known_error": "In our tests its exfoliation energies lay within the wide scatter of measurements for three crystals and 35% under the one measurement for a fourth, and of gapless layers only graphene has been compared, whose work function it put 0.3 eV too low."}, "notes": ["The layer is polar, so its work functions are for its lower face and then its upper one, by the heights in its structure.", "The layer's values leave out spin–orbit coupling.", "The shortest contact between the crystal's layers is Se–S.", "The layer was relaxed with about 14 Å of vacuum between its images, keeping its symmetry, and wasn't tested for distortions or unstable vibrations. Its cell is converged to about 0.3% by its stress, with any steps made between relaxations in fixed cells.", "The space group and the ground state are the bulk crystal's, as are the sizes of the errors in the later notes, though their warnings about the method hold for the layer too."], "caution": "Some of these results are doubtful; see the notes after them.", "structure": {"free_layer": {"layer_group_in_its_standard_setting": "p3m1", "cell": {"a": 3.476, "b": 3.476, "gamma": 120.0}, "columns": ["element", "x", "y", "height_Å"], "atoms": [["Ti", 0.0, 0.0, -0.132], ["Se", 0.6667, 0.3333, 1.462], ["S", 0.3333, 0.6667, -1.462]], "relaxed_in": "r²SCAN+rVV10"}, "bulk_crystal": {"cell": {"a": 3.476, "c": 5.932}, "sites": [["Ti", "1a", 0, 0, 0], ["Se", "1b", "1/3", "2/3", 0.268], ["S", "1c", "2/3", "1/3", 0.7752]], "relaxed_in": "r²SCAN+rVV10", "starting_structure": "a calculated one from the Materials Project"}}, "values": {"exfoliation_energy_meV_per_Å2": 21.2, "exfoliation_energy_meV_per_atom": 74, "layer_band_gap_eV": 0.0, "layer_band_overlap_eV": 0.06, "layer_work_function_eV": [5.58, 5.56], "layer_step_in_vacuum_level_eV": 0.02, "layer_magnetic_order": "none", "layer_thickness_between_outermost_nuclei_Å": 2.92, "layer_strain_when_freed_percent": 0.0, "layer_spacing_in_the_crystal_Å": 5.93, "shortest_contact_between_layers_Å": 3.62}, "ground_state": {"method": "r²SCAN+rVV10", "program": "dft", "energy_above_hull_meV_per_atom": 0, "magnetic_order": "none"}, "notes_on_the_results": {"notes": ["The layer's bands overlap only slightly, and the method makes gaps too narrow, so the real layer may have one.", "The remaining notes are on the crystal's structure and ground state.", "The ground state's bands, in r²SCAN+rVV10, touch or overlap only slightly, and that functional can close a real gap."]}, "run_times": {"this_property": ["r²SCAN+rVV10 single point, 9 runs (3 atoms): from 6 s (256 k-points, cell with vacuum) to 61 s (2,816 k-points) on 4 vCPUs, summing to 3.1 min.", "r²SCAN+rVV10 relaxation in a fixed cell, 2 runs (3 atoms, 256 k-points, cell with vacuum): 9 s (4 steps) and 12 s (3 steps) on 4 vCPUs (Intel Xeon).", "r²SCAN+rVV10 single point with band energies, 2 runs (3 atoms, 256 k-points, cell with vacuum): 13 s (bands at 34 k-points) and 25 s (bands at 168 k-points) on 4 vCPUs (AMD EPYC).", "r²SCAN+rVV10 single point with band energies (3 atoms, 256 k-points, bands at 437 k-points, cell with vacuum): 12 s on 16 vCPUs (AMD EPYC).", "Together these used 20 vCPU-minutes."]}}